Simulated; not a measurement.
{"formula": "Ba2Ta2O7", "space_group": "Cmcm", "property": "large polarons", "method": {"name": "r²SCAN, by Fröhlich's model and Feynman's solution of it, from the band masses, the Born charges and the vibrations at Γ", "program": "our DFT code", "known_error": "In our tests on six simple semiconductors and halides, the electrons' coupling lay within 20% of the value that follows from measurements in five (listed by Devreese, arXiv:cond-mat/0004497) and was half of it in CuCl (whose measured phonon we took from memory), and holes, edges of d or f bands and compounds of Pb, Bi or Po weren't tested."}, "notes": ["Spin–orbit coupling is left out. Where an edge is made of the levels of Ta, other than s levels, it can change that carrier's mass severalfold, and the other values change with the mass.", "Masses are in electron masses, at the polar phonons' energy from each band edge, and α is the Fröhlich coupling. The model leaves out short-range forces, which can trap a carrier whatever its α.", "Here k is in the reciprocal vectors of the cell that is given.", "The remaining notes are on the crystal's structure and ground state.", "In a wide-gap oxide of Ti, V, Nb, Ta, Mo or W, the gap in r²SCAN is typically 0 to 15% below the measured edge of absorption, by our tests."], "caution": "Some of these results are doubtful; see the notes after them.", "structure": {"cell": {"a": 4.042, "b": 27.36, "c": 5.882}, "sites": [["Ba", "4c", 0, 0.2963, 0.25], ["Ba", "4c", 0, 0.5528, 0.25], ["Ta", "4c", 0, 0.1615, 0.25], ["Ta", "4c", 0, 0.9436, 0.25], ["O", "4a", 0, 0, 0], ["O", "4c", 0, 0.4501, 0.25], ["O", "4c", 0, 0.6519, 0.25], ["O", "8f", 0, 0.1012, 0.5023], ["O", "8f", 0, 0.2071, 0.0219]], "relaxed_in": "r²SCAN", "starting_structure": "a calculated one from the Materials Project"}, "values": {"electron_frohlich_coupling": 4.15, "electron_polaron_binding_meV": 240, "electron_polaron_mass_m_e": null, "hole_frohlich_coupling": 5.26, "hole_polaron_binding_meV": 329, "hole_polaron_mass_m_e": null, "mean_longitudinal_polar_phonon_meV": 56}, "ground_state": {"method": "r²SCAN", "program": "our DFT code", "energy_above_hull_meV_per_atom": 14, "magnetic_order": "none"}, "notes_on_the_results": {"notes": ["ε∞ is 4.32 and ε₀ is too large to be sure of, and 1/ε∞ − 1/ε₀, as a mean over directions, is 0.221. The longitudinal polar modes that screen most lie between 27 and 98 meV. One mean stands for them only roughly.", "Electrons, at Γ: the conductivity mass is 1.2, and α uses ⟨√m⟩² = 1.2. Summed over the polar modes, α is 4.15, and with a mean phonon of 54 meV the length √(ħ/2mω) is 7.6 Å. The polaron is bound by 240 meV, and its mass is 4.1. With the band's anisotropy, the coupling adds to the polaron's mass, to first order, as α = 5.26 would in a round band. By direction and band, the masses run from about 0.43 to 4.0 or more, so one mass stands for them only roughly. The band is no ellipsoid, and by a rough estimate its warping could change the polaron's mass by over a fifth. So the polaron's mass counts as no value.", "Holes, at Γ: the conductivity mass is 2.0, and α uses ⟨√m⟩² = 2.1. Summed over the polar modes, α is 5.26, and with a mean phonon of 58 meV the length √(ħ/2mω) is 5.6 Å. The polaron is bound by 329 meV, and its mass is 12. With the band's anisotropy, the coupling adds to the polaron's mass, to first order, as α = 6.41 would in a round band. By direction and band, the masses run from about 1.2 to 9.0 or more, so one mass stands for them only roughly. The polaron's mass counts as no value, since at so strong a coupling it rises steeply with any error in α, and the carrier may trap itself. Another valley at a point near k = (0.47, 0.91, 0.2), 0.07 eV further from the gap, is left out.", "Each band within 0.12 eV of an edge is calculated out to 0.4 Å⁻¹ from it, and interpolated smoothly between the calculated directions. The conductivity mass is from the carriers' mean squared speed in those bands, by Boltzmann's weights. Their kT is set to two fifths of the phonons' energy, so that a parabolic band's current would be carried at that energy.", "For the coupling and the range of masses, a band is taken as a parabola in each direction, which understates α and the polaron's mass where it flattens further out. Where it doesn't reach the phonons' energy, the parabola is fitted where it comes nearest to that, and is rough. In the coupling, a split-off band counts by its Boltzmann factor at 300 K, or is left out if it's over 0.04 eV away and flat in some direction. A polaron's mass is the conductivity mass times the factor that Feynman's whole solution gives for the ellipsoid that best fits its band.", "The lowest vibration at Γ, at 20 cm⁻¹, is too near zero to tell whether the crystal would distort.", "The remaining notes are on the crystal's structure and ground state.", "Only estimates put some other structures of this formula higher, so one may still be lower. They rest partly on a stored DFT result in VASP's r²SCAN, shifted by a fit to the scale of our DFT code's r²SCAN, and partly on a structure that a learned potential relaxed, and DFT didn't."]}, "run_times": {"this_property": ["Our DFT code, r²SCAN DFPT Γ-point phonons, permittivity and Born charges with their ground state (22 atoms, 40 k-points, 384-point k-mesh for the field's response in a reduced basis): 18 min on 16 vCPUs (Intel Xeon).", "Our DFT code, r²SCAN single point with band energies, 3 runs (22 atoms, 40 k-points): from 5 s to 10 s (both of those: bands at 26 k-points) on 16 vCPUs, summing to 22 s.", "Our DFT code, r²SCAN single point with band energies, 2 runs (22 atoms, 40 k-points): 28 s (bands at 14 k-points) and 2.6 min (bands at 169 k-points) on 4 vCPUs (Intel Xeon).", "Together these used 5.1 vCPU-hours."]}}